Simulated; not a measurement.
{"formula": "C11H9CdN7O4", "space_group": "P-1", "property": "orbital make-up of the electronic states", "method": {"name": "r²SCAN+rVV10, with Löwdin's projections of the states", "program": "our DFT code", "known_error": "In our tests on 61 crystals, our DFT code and VASP agreed within 0.05 eV on a centre and 1 point on a share nine times in ten, but another choice of orbitals often changes a share by 10 to 60% of itself, and typically moves a centre by 0.1 eV, or by 0.3 for an early metal's d and 0.7 for a metal's p."}, "notes": ["Our DFT code projects the states on free atoms' orbitals, made orthogonal by Löwdin's method, and our own script averages over energy, so counts and shares are approximate.", "A shell's centre is the mean energy of the middle 80% of its filled states, over all its element's atoms, and its marks are the means around their 10% and 90% points. Its count includes its share of the bonds, so a formally empty shell has one too.", "In our tests against measurement (in arXiv:1505.05245 and arXiv:2007.11150), r²SCAN put the d states of Zn and Cd 1.6 to 3.2 eV too high.", "Energies are from the valence-band top, and states are counted down to −12 eV, or −17 for Cd 4d. A shell may have gaps between its marks, so its centre is a mean and needn't be a level. Weight in a distant band can pull a mark far out, and the centre too.", "The shares of the highest filled and the lowest empty state are means over any states that are degenerate with them. Those within 0.3 eV can differ, since a flatter band nearby can outweigh that state.", "The rest of the states lies in shells that aren't named, such as most elements' outer s, or in no orbital, as between the atoms. Most metals' empty p shells aren't projected on, so their neighbours' counts and shares take in part of that weight.", "The remaining notes are on the crystal's structure and ground state.", "In a crystal of molecules, the gap in r²SCAN+rVV10 was typically 35 to 45% narrower than by G₀W₀ in our tests."], "caution": "Some of these results are doubtful; see the notes after them.", "values": {"filled_shells": {"Cd 4d": {"electrons_per_atom": 10.0, "centre_eV": -6.47, "lower_mark_eV": -7.4, "upper_mark_eV": -5.1}, "C 2p": {"electrons_per_atom": 2.7, "centre_eV": -5.13, "lower_mark_eV": -9.6, "upper_mark_eV": -1.1}, "O 2p": {"electrons_per_atom": 4.5, "centre_eV": -3.78, "lower_mark_eV": -8.5, "upper_mark_eV": -0.5}, "N 2p": {"electrons_per_atom": 3.0, "centre_eV": -5.13, "lower_mark_eV": -9.6, "upper_mark_eV": -1.0}, "H 1s": {"electrons_per_atom": 0.7, "centre_eV": -6.5, "lower_mark_eV": -10.0, "upper_mark_eV": -4.4}}, "shares_within_0.3_eV_of_the_valence_band_top_percent": {"O 2p": 53, "N 2p": 23, "C 2p": 4, "Cd 4d": 1, "the rest": 18}, "shares_within_0.3_eV_of_the_conduction_band_bottom_percent": {"C 2p": 48, "N 2p": 32, "O 2p": 15, "the rest": 5}, "shares_of_the_highest_filled_state_percent": {"O 2p": 53, "N 2p": 24, "C 2p": 6, "Cd 4d": 1, "the rest": 17}, "shares_of_the_lowest_empty_state_percent": {"C 2p": 46, "N 2p": 34, "O 2p": 15, "the rest": 5}}, "structure": {"cell": {"a": 7.613, "b": 9.521, "c": 10.593, "alpha": 111.08, "beta": 89.76, "gamma": 112.7}, "sites": [["Cd", "2i", 0.1389, 0.1993, 0.1548], ["C", "2i", 0.0637, 0.4191, 0.8427], ["C", "2i", 0.2043, 0.6915, 0.9355], ["C", "2i", 0.2312, 0.5486, 0.9199], ["C", "2i", 0.2431, 0.5955, 0.2546], ["C", "2i", 0.2617, 0.6712, 0.6129], ["C", "2i", 0.2657, 0.5206, 0.5875], ["C", "2i", 0.3437, 0.7662, 0.302], ["C", "2i", 0.3838, 0.2694, 0.6212], ["C", "2i", 0.4353, 0.788, 0.7006], ["C", "2i", 0.4662, 0.1682, 0.6362], ["C", "2i", 0.4989, 0.5627, 0.331], ["O", "2i", 0.0291, 0.1563, 0.3552], ["O", "2i", 0.1085, 0.9714, 0.2251], ["O", "2i", 0.1972, 0.0239, 0.961], ["O", "2i", 0.3219, 0.264, 0.9619], ["N", "2i", 0.0324, 0.6535, 0.8722], ["N", "2i", 0.05, 0.025, 0.3351], ["N", "2i", 0.0531, 0.514, 0.1849], ["N", "2i", 0.2991, 0.119, 0.9036], ["N", "2i", 0.3178, 0.4967, 0.2699], ["N", "2i", 0.4349, 0.5514, 0.6574], ["N", "2i", 0.4601, 0.2846, 0.273], ["H", "2i", 0.018, 0.2872, 0.8086], ["H", "2i", 0.1501, 0.6961, 0.5756], ["H", "2i", 0.1671, 0.3961, 0.524], ["H", "2i", 0.2345, 0.2186, 0.576], ["H", "2i", 0.3001, 0.82, 0.9886], ["H", "2i", 0.2778, 0.843, 0.2877], ["H", "2i", 0.3557, 0.5411, 0.9597], ["H", "2i", 0.3786, 0.0366, 0.6013], ["H", "2i", 0.4867, 0.9207, 0.7476]], "relaxed_in": "r²SCAN+rVV10", "starting_structure": "a measured one from the Crystallography Open Database"}, "ground_state": {"method": "r²SCAN+rVV10", "program": "our DFT code", "energy_above_hull_meV_per_atom": 406, "magnetic_order": "none"}, "notes_on_the_results": {"notes": ["What a shell has below the lowest energy that is counted, as in the 2s bands of N, O and F, is left out, so its count can be short. That limit may run through a band here, so the marks and centres of H 1s may depend on it.", "The remaining notes are on the crystal's structure and ground state.", "Its volume ends 6% smaller than in the measured structure from which it began. The calculation leaves out thermal and zero-point expansion."]}, "run_times": {"this_property": ["Our DFT code, r²SCAN+rVV10 single point with density of states (64 atoms, 36 k-points, 336-point k-mesh for the density of states): 2.2 min on 16 vCPUs (AMD EPYC)."]}}